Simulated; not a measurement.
{"formula": "KZn(HSO4)(SO4)·2H2O", "space_group": "P1", "property": "relaxed structure and formation energy", "method": {"name": "r²SCAN", "program": "dft", "known_error": "On oxides and halides in our tests, it missed measured formation enthalpies by 0.07 eV per atom and volumes by 1% on average. Its competing phases and elements may have used any of our builds. Put on one zero, their energies agreed within 0.13 meV per atom in nine of ten, but about one magnetic run in fifty ended in another state."}, "notes": ["A learned potential took the relaxation's first steps, and DFT finished it. No distortion of lower symmetry was looked for, except any that an order of spins or orbitals brings, so the crystal may be unstable against one.", "The hull is built from a list of measured and predicted phases of these elements, in the same method. Most of those were relaxed by a learned potential and then loosely by DFT, which in a few left the potential's cell as it was.", "The formation energy leaves out zero-point energy, which matters with so much hydrogen.", "A label such as H1 counts that element's sites, in the structure's order.", "The formation energy is relative to bcc K, hcp Zn, H₂ molecules, orthorhombic S₈ and O₂ molecules.", "Our list of phases has no other structure of this formula, so none was compared.", "The gap in r²SCAN is typically 20 to 30% too narrow, by our tests."], "structure": {"cell": {"a": 4.555, "b": 5.8, "c": 8.163, "alpha": 103.12, "beta": 98.85, "gamma": 95.93}, "sites": [["K", "1a", 0.017, 0.0041, -0.0001], ["Zn", "1a", 0.0077, 0.0055, 0.5097], ["H", "1a", 0.062, 0.6601, 0.6728], ["H", "1a", 0.3843, 0.7259, 0.6344], ["H", "1a", 0.4989, 0.5302, 0.0179], ["H", "1a", 0.619, 0.2652, 0.3902], ["H", "1a", 0.9276, 0.3368, 0.3392], ["S", "1a", 0.3915, 0.6815, 0.2663], ["S", "1a", 0.6091, 0.3158, 0.7465], ["O", "1a", 0.2005, 0.7886, 0.6537], ["O", "1a", 0.2157, 0.8799, 0.2995], ["O", "1a", 0.2163, 0.4465, 0.2349], ["O", "1a", 0.3573, 0.2842, 0.6], ["O", "1a", 0.4996, 0.7006, 0.0978], ["O", "1a", 0.4944, 0.2997, 0.9054], ["O", "1a", 0.6548, 0.7125, 0.402], ["O", "1a", 0.7862, 0.5517, 0.7728], ["O", "1a", 0.7915, 0.1189, 0.7094], ["O", "1a", 0.7955, 0.2034, 0.3554]], "relaxed_in": "r²SCAN", "before_relaxation": {"source": "a calculated one from the Materials Project", "space_group": "P1", "cell": {"a": 4.641, "b": 5.867, "c": 8.305, "alpha": 103.34, "beta": 99.54, "gamma": 95.49}, "sites": [["K", "1a", 0, 0, 0], ["Zn", "1a", 0.004, 0.0082, 0.5119], ["H", "1a", 0.0653, 0.6573, 0.6678], ["H", "1a", 0.3854, 0.7306, 0.6336], ["H", "1a", 0.499, 0.5307, 0.018], ["H", "1a", 0.6179, 0.2649, 0.3775], ["H", "1a", 0.9338, 0.337, 0.3404], ["S", "1a", 0.3887, 0.6806, 0.2664], ["S", "1a", 0.6091, 0.3181, 0.7475], ["O", "1a", 0.2011, 0.7892, 0.6535], ["O", "1a", 0.2147, 0.8778, 0.3], ["O", "1a", 0.2191, 0.4451, 0.2349], ["O", "1a", 0.3509, 0.2856, 0.6057], ["O", "1a", 0.4894, 0.7002, 0.0983], ["O", "1a", 0.5091, 0.3057, 0.9087], ["O", "1a", 0.6518, 0.7125, 0.401], ["O", "1a", 0.7819, 0.5515, 0.7698], ["O", "1a", 0.7854, 0.1192, 0.7091], ["O", "1a", 0.7975, 0.2032, 0.3509]]}}, "values": {"formation_energy_eV_per_atom": -1.452, "energy_above_hull_meV_per_atom": 3, "cohesive_energy_eV_per_atom": 4.0, "band_gap_eV": 5.7, "gap_is_direct": false, "least_direct_gap_eV": 5.8, "density_g_per_cm3": 2.7, "volume_Å3_per_atom": 10.81, "magnetic_order": "none", "dimensions_of_bonding": 3, "is_polar": true, "nearest_neighbours_Å": {"H–O": 0.97, "S–O": 1.45, "Zn–O": 2.05, "K–O": 2.69}, "neighbours": {"K": "10 O at 2.69 to 3.22 Å", "Zn": "6 O at 2.05 to 2.14 Å [ZnO₆ octahedron, angles 85 to 95°]", "H1": "1 O at 0.98 Å, facing 1 O at 1.74 Å (O–H···O 153°)", "H2": "1 O at 0.97 Å, facing 1 O at 2.41 Å (O–H···O 131°)", "H3": "1 O at 1.05 Å, facing 1 O at 1.44 Å (O–H···O 179°)", "H4": "1 O at 0.97 Å, facing 1 O at 2.22 Å (O–H···O 140°)", "H5": "1 O at 0.98 Å, facing 1 O at 1.81 Å (O–H···O 150°)", "S1 and S2": "4 O at 1.45 to 1.55 Å", "O1 and O10": "2 H at 0.97 to 0.98 Å (107 to 108° apart), 1 Zn at 2.08 to 2.09 Å and 1 K at 3.10 to 3.22 Å", "O2 and O9": "1 S at 1.47 to 1.48 Å, 1 Zn at 2.05 to 2.11 Å (S–O–Zn 130 to 132°) and 1 K at 2.69 to 2.75 Å", "O3 and O8": "1 S at 1.45 to 1.47 Å and 1 K at 2.80 to 2.84 Å", "O4 and O7": "1 S at 1.47 to 1.49 Å and 1 Zn at 2.06 to 2.14 Å (S–O–Zn 128 to 131°)", "O5": "1 H at 1.05 Å, 1 S at 1.55 Å and 2 K at 3.08 and 3.11 Å", "O6": "1 H at 1.44 Å (bonded to another atom), 1 S at 1.49 Å and 2 K at 2.93 and 3.17 Å"}, "shortest_distances_of_other_pairs_Å": {"K–S": 3.49, "K–Zn": 4.0}, "lowest_mixture_of_other_formulas": [{"formula": "ZnSO4·H2O", "space_group": "C2/c", "share_of_atoms": 0.437, "formation_energy_eV_per_atom": -1.427, "structure_is_from": "the Materials Project"}, {"formula": "KHSO4", "space_group": "Pbca", "share_of_atoms": 0.312, "formation_energy_eV_per_atom": -1.667, "structure_is_from": "the Materials Project"}, {"formula": "(H5O2)2(SO4)·4H2O", "space_group": "Cc", "share_of_atoms": 0.126, "formation_energy_eV_per_atom": -1.096, "structure_is_from": "the Materials Project"}, {"formula": "K2Zn(SO4)2·6H2O", "space_group": "P2_1/c", "share_of_atoms": 0.126, "formation_energy_eV_per_atom": -1.39, "structure_is_from": "the Materials Project"}], "energy_above_that_mixture_meV_per_atom": 3}, "notes_on_the_results": {"notes": ["Through its 6 O, Zn shares corners with 4 S. Through its 4 O, each S shares corners with 2 Zn. That count leaves out K.", "No moments survive from a start with parallel spins.", "The band gap is indirect, from the zone-boundary point k = (0.5, 0, 0) to Γ. The least direct gap lies at Γ. Here k is in the reciprocal axes of the conventional cell."]}, "run_times": {"relaxation_and_ground_state": ["The learned potential PET-MAD, first guess at the structure, which DFT may not use (19 atoms): 21 s on 4 vCPUs (AMD EPYC).", "r²SCAN single point, 2 runs (19 atoms): 13 s (60 k-points, spin-polarised) and 40 s (192 k-points) on 16 vCPUs (Intel Xeon).", "r²SCAN relaxation (19 atoms, 60 k-points, 8 steps): 10 s on 16 vCPUs (AMD EPYC).", "r²SCAN single point with band energies, 2 runs (19 atoms, 60 k-points): 15 s (bands at 29 k-points) and 30 s (bands at 178 k-points) on 16 vCPUs (Intel Xeon).", "r²SCAN single point with band energies (19 atoms, 60 k-points, bands at 15 k-points): 24 s on 4 vCPUs (Intel Xeon).", "Together these used 32 vCPU-minutes."]}}